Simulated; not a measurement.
{"formula": "LaTi11O20", "space_group": "P-1", "property": "altermagnetism and spin splitting", "method": {"name": "r²SCAN+U (U = 1.4 eV on Ti)", "program": "dft", "known_error": "Its classing of a given order agreed with a second analysis for all 137 antiferromagnets in our tests, so it is as sure as the calculated order and structure."}, "notes": ["In the calculated order, spins are opposed in all of the Ti1–Ti8 pairs at 2.75 Å and in none of the Ti1–Ti3 pairs at 2.85 Å. An element's sites are numbered as they come in the structure. The real crystal's pattern can be another.", "The remaining notes are on the crystal's structure and ground state.", "r²SCAN+U can choose the wrong magnetic order, or give one to a crystal that really has none.", "A U can give moments to a compound with one d electron that really has none, as it does the metal SrVO₃, and VO₂, whose ions really pair."], "values": {"is_altermagnet": false, "largest_spin_moment_within_a_sphere_μB": 0.64}, "structure": {"cell": {"a": 7.12, "b": 7.764, "c": 13.318, "alpha": 89.6, "beta": 92.59, "gamma": 104.5}, "sites": [["La", "2i", 0.0493, 0.1732, 0.2281], ["Ti", "2i", 0.1343, 0.3597, 0.7137], ["Ti", "2i", 0.1727, 0.5682, 0.0723], ["Ti", "2i", 0.1912, 0.2896, 0.9215], ["Ti", "2i", 0.1859, 0.4298, 0.4842], ["Ti", "2i", 0.1885, 0.0671, 0.5691], ["Ti", "2i", 0.1909, 0.9258, 1.0005], ["Ti", "2i", 0.1925, 0.8036, 0.4119], ["Ti", "2i", 0.467, 0.5663, 0.2892], ["Ti", "2i", 0.4805, 0.7867, 0.6306], ["Ti", "2i", 0.486, 0.71, 0.871], ["Ti", "2i", 0.4947, 0.0785, 0.7933], ["O", "2i", -0.0088, 0.5971, 0.1719], ["O", "2i", -0.0049, 0.1053, 0.6752], ["O", "2i", -0.0005, 0.1693, 0.4807], ["O", "2i", -0.002, 0.6831, 0.9687], ["O", "2i", 0.0084, 0.5559, 0.4014], ["O", "2i", 0.0235, 0.0429, 0.9039], ["O", "2i", 0.316, 0.3624, 0.3716], ["O", "2i", 0.3235, 0.9488, 0.6685], ["O", "2i", 0.3222, 0.3309, 0.6027], ["O", "2i", 0.3253, 0.8827, 0.8702], ["O", "2i", 0.3268, 0.6849, 0.5198], ["O", "2i", 0.326, 0.4382, 0.1702], ["O", "2i", 0.3272, 0.5361, 0.9536], ["O", "2i", 0.3396, 0.823, 0.0984], ["O", "2i", 0.3377, 0.179, 0.0283], ["O", "2i", 0.3381, 0.2532, 0.7975], ["O", "2i", 0.3394, 0.0405, 0.4449], ["O", "2i", 0.3465, 0.7672, 0.3064], ["O", "2i", 0.3525, 0.6033, 0.7318], ["O", "2i", 0.3699, 0.1122, 0.2331]], "relaxed_in": "r²SCAN+U (U = 1.4 eV on Ti)", "starting_structure": "a guess, made by putting other elements into another crystal's structure, and relaxing or resizing it with learned potentials"}, "ground_state": {"method": "r²SCAN+U", "program": "dft", "energy_above_hull_meV_per_atom": 15, "magnetic_order": "antiferromagnetic"}, "notes_on_the_results": {"notes": ["It isn't an altermagnet, since an inversion takes one spin's atoms to the other's, which makes the two spins' bands the same at every k-point. None of the orders that were searched is one."]}}